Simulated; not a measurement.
{"formula": "ScFe4B2", "space_group": "Cmmm", "property": "optical response and colour of a metal", "method": {"name": "r²SCAN", "program": "dft", "known_error": "In our tests on 21 metals, its reflectance near 633 nm missed the measured one by 4 percentage points in the median, but by 19 to 28 in copper, TiN and AuAl₂, and in an earlier test by 38 in VN."}, "notes": ["The spectrum is that of independent particles, without local fields or spin–orbit coupling. The free electrons' damping isn't calculated, but taken as 0.1 eV. The transitions between bands are smeared by 0.1 eV, and their lifetimes, which would smooth peaks and dips, are left out.", "A reflectance is a flat surface's at normal incidence, and the colour is that of its mirror reflection in daylight. They and ε are means over polarisations. The film is free-standing and has that mean ε, and the sunlight is AM1.5G. The sphere is far smaller than the wavelength, and a value for a range is a mean over photon energy.", "These are the figures of the magnetic order that is given, and can change much with that order. The plasma energy and colour can be far off if the moments are false.", "The lowest plasmon is taken as the first energy at which ε₁ rises through zero with an ε₂ under 2, or under 5 if that zero is sharp. The strongest peak of energy loss can lie far higher. Over 8 eV ε₁ often grazes zero, so the plasmon can be many eV wide, and another zero could have counted. Its energy hasn't been tested against measurement.", "The remaining notes are on the crystal's structure and ground state.", "r²SCAN puts the magnetic metals Cr, Fe and Co too low in energy beside many of their compounds, so one that has been made can seem unstable, most of all where that element is among its competing phases.", "r²SCAN can give a metal moments that are too large, or that the real one lacks, and can choose the wrong order."], "values": {"unscreened_plasma_energy_of_free_electrons_eV": 4.49, "least_unscreened_plasma_energy_over_polarisations_eV": 3.93, "polarisation_of_plasmon_and_onset": "along c", "lowest_plasmon_eV": 19.21, "interband_onset_eV": null, "reflectance_percent": {"450 nm": 53, "550 nm": 55, "633 nm": 56, "650 nm": 57}, "permittivity_at_633_nm": {"ε1": -2.8, "ε2": 19}, "interband_ε2": {"0.5 eV": 69, "0.75 eV": 71, "1 eV": 44, "1.25 eV": 31, "1.5 eV": 25, "2 eV": 18, "3 eV": 15, "5 eV": 6.6}, "plasmonic_quality_−ε1/ε2_at_633_nm": 0.15, "colour_CIELAB": {"L*": 79, "a*": 0, "b*": 2, "C*": 2}, "sunlight_absorbed_by_an_opaque_piece_percent": 38, "daylight_through_a_10_nm_film_percent": 23, "width_of_hyperbolic_range_eV": 0.0, "absorption_of_a_small_sphere_in_water_um2_per_um3": {"400 to 700 nm": 15, "700 to 1350 nm": 4.8}, "mean_interband_ε2_from_800_to_2500_nm": 47}, "structure": {"cell": {"a": 3.617, "b": 13.267, "c": 3.151}, "sites": [["Sc", "2a", 0, 0, 0], ["Fe", "4i", 0, 0.3265, 0], ["Fe", "4j", 0, 0.1735, 0.5], ["B", "4j", 0, 0.4329, 0.5]], "relaxed_in": "r²SCAN", "starting_structure": "a calculated one from the Alexandria database"}, "ground_state": {"method": "r²SCAN", "program": "dft", "energy_above_hull_meV_per_atom": 99, "magnetic_order": "ferromagnetic"}, "notes_on_the_results": {"notes": ["The free electrons' plasma energy is 4.49 eV (4.6 along a, 3.9 along b and 4.9 along c). The plasmon is given for light polarised along c, where the crystal conducts best. That polarisation's ε₁ first rises through zero at 2.58 eV, but with an ε₂ of 16 that is too damped to count as a plasmon. The lowest zero that is sharp, or has little loss, is the plasmon at 19.21 eV.", "For light polarised along c, the ε₂ of the transitions between bands is already over 1 at 0.3 eV, the lowest energy that is looked at, so no onset is given. A clear window, in which it stays under 1 just above the plasmon, is looked for only where the plasmon lies under 5 eV.", "At 633 nm, depending on the polarisation, it reflects 55% along a, 54% along b and 59% along c, a contrast of 5 points.", "The absorption of a small sphere of it in water has no strong, clear peak between 0.5 and 5 eV, but rises to 78 μm² per μm³ by 5 eV. The sphere's plasmon needs ε₁ near −3.5 and a small ε₂.", "From 6.57 eV to 6.83 eV, ε₁ is negative for one polarisation and positive for another, and that is the widest of several such stretches. But to count as hyperbolic it has to be larger in size than ε₂ in both, and no such range is 0.05 eV wide. Within that stretch it comes nearest at 6.72 eV, where ε is 0.18 + 5.7i along a, −0.65 + 4.5i along b and −0.94 + 5.1i along c."]}, "run_times": {"this_property": ["r²SCAN single point with independent-particle optics (7 atoms, 1,152 k-points, 288-point k-mesh for the optics, 98 bands, k·p interpolation between the k-points, spin-polarised): 48 s on 16 vCPUs (AMD EPYC)."]}}